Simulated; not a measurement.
{"formula": "CdZn4Se5", "space_group": "I-4m2", "property": "barrier to an atom's migration", "of": {"atom": "Se", "mechanism": "interstitial", "path": "the easiest that leads in all three directions"}, "method": {"name": "r²SCAN in a supercell, on paths from nudged elastic bands in the learned potential PET-MAD", "program": "The DFT code, with UPET 0.3.1 and ASE 3.30 for the paths", "known_error": "For insulators' own interstitials we have compared only four barriers with measurements, and plain r²SCAN was 0.2 to 0.4 eV too low for F in three fluorites, and 0.06 for Ag in AgBr."}, "notes": ["The barrier is the least energy, above the lowest form of one isolated interstitial, at which the hops that were found join into one network in three directions. The energy to make the interstitial, its binding to other defects, and zero-point motion are left out.", "The supercell has 90 atoms and repeats every 12.2 Å, with the crystal's lattice held. The supercell is neutral, but its interstitial may pass charge to the crystal's bands, and a real one may be charged.", "The potential's own figures, the hops' lengths, the neighbours at the saddle and the size corrections come from structures that the learned potential PET-MAD relaxed and DFT didn't. The potential was trained on r²SCAN.", "Each energy has its own size correction, for the strain between the defect and its periodic copies, which the potential finds in a cell of 180 atoms.", "For such a defect a potential can be much farther from DFT than for a simple ion in a salt.", "An element's sites are numbered in the order in which the structure lists them.", "The search follows a limited number of forms and hops, and can miss a lower path.", "Fixed settings of the search for hops, unless a run says otherwise: BFGS relaxes the defect's forms to 0.015 eV/Å or for 150 steps, whichever comes first. Each hop is first relaxed halfway along, in up to 5 of the roomiest ways past the atoms in between. Only hops that may bear on a barrier, and a few more, get a band, by one of those ways. Another way gets one only if its middle lies below that band's top, so a lower way can be missed. A band starts with 5 to 9 images between its ends, and has springs of 1 eV/Å² and the improved tangent. FIRE moves it to 0.3 eV/Å or for 25 steps, and then, with its top image climbing and looser limits for the others, to 0.04 eV/Å or for 80 steps. A band that passes a resting place is split there. A top image that hasn't settled is then moved on its own, by BFGS. A hop is given up if its ends relax to other places, if over 0.12 eV/Å is left on its top image, or if an atom jumps over 2.2 Å between images. In a larger cell BFGS relaxes each form and saddle to 0.01 eV/Å or for 110 steps, with a saddle kept from moving along its unstable mode, or along its band if none is found. It counts as lost there if its fastest atom's distance to one of its 4 nearest neighbours changes by over 0.3 Å. Any band still running 120 minutes into the search is stopped, and so is any relaxation at 180 minutes.", "Fixed settings of the denser bands in PET-MAD: up to 12 hops that still have no saddle, and may decide the easiest path or the barrier that was asked for, get such bands from two starts, and keep the lower. Those have 7 to 35 images between their ends, whatever number the run has set, and springs of 5 eV/Å². FIRE moves them whole for up to 250 steps, and only then do their top images climb, by BFGS. They are given up 220 minutes into the search, and in this potential the search's other two limits on time are 180 minutes longer than usual.", "Fixed settings of DFT's correction of a hop: it takes up to 10 quasi-Newton steps, which start from the potential's force constants and move no atom over 0.2 Å. They end once the next is predicted to change the energy by under 0.02 eV, or 0.06 after the last that is allowed, and that change is added. A saddle whose first forces reach 0.15 eV/Å (rms) is also tested by a step off it, if any step is left.", "The remaining notes are on the crystal's structure and ground state.", "The gap in r²SCAN is typically 20 to 30% too narrow, by our tests."], "caution": "The crystal's structure or ground state is in some doubt; see the notes after the results.", "structure": {"cell": {"a": 4.057, "c": 28.986}, "sites": [["Cd", "2a", 0, 0, 0], ["Zn", "4e", 0, 0, 0.2019], ["Zn", "4e", 0, 0, 0.3944], ["Se", "2c", 0, 0.5, 0.25], ["Se", "4f", 0, 0.5, 0.0578], ["Se", "4f", 0, 0.5, 0.6537]], "relaxed_in": "r²SCAN", "starting_structure": "a calculated one from the Materials Project"}, "values": {"barrier_in_all_three_directions_eV": 0.83, "hops_calculated_in_DFT": [{"between": "form B and form B", "length_Å": 1.15, "direction": "along a", "saddle_above_the_lowest_form_eV": 0.58}, {"between": "form B and form C", "atoms_move_by_Å": [1.87, 1.49, 1.16], "saddle_above_the_lowest_form_eV": 0.73}, {"between": "form C and form D", "atoms_move_by_Å": [1.71, 1.32, 1.24], "saddle_above_the_lowest_form_eV": 0.79}, {"between": "form B and form B", "atoms_move_by_Å": [1.76, 1.01, 1.01], "saddle_above_the_lowest_form_eV": 0.83}], "energy_above_the_lowest_form_eV": {"form A": 0.0, "form C": 0.71, "form D": 0.76}, "neighbours_of_the_atom_that_moves_farthest": {"at_the_limiting_saddle": "1 Cd at 2.48 Å, 2 more Cd at 3.00 Å and 2 Zn at 3.44 Å", "nearest_other_atom_there": "Se at 2.62 Å", "nearest_Cd_there_had_they_not_moved": "1.71 Å"}, "size_correction_in_the_barrier_eV": 0.1, "by_the_learned_potential_alone": {"barrier_in_all_three_directions_eV": 0.89, "energies_along_the_limiting_hop_without_size_correction_eV": [0.43, 0.51, 0.69, 0.79, 0.7, 0.53, 0.44], "limiting_hop_bows_by_Å": 0.2}}, "ground_state": {"method": "r²SCAN", "program": "dft", "energy_above_hull_meV_per_atom": 9, "magnetic_order": "none"}, "notes_on_the_results": {"notes": ["As the potential relaxes it, without DFT, the interstitial can rest in several forms. Form A is a pair of Se atoms 2.42 Å apart, in place of one on a site of Se2. Form B, which is 0.53 eV higher, is a pair of Se atoms 2.35 Å apart, in place of one on a site of Se2. Form C, which is 0.70 eV higher, is a pair of Se atoms 2.40 Å apart, in place of one on a site of Se3. Form D, which is 0.74 eV higher, is a pair of Se atoms 2.39 Å apart, in place of one on a site of Se1.", "For the lowest interstitial, the limiting saddle, the other forms and 2 of the other saddles, DFT's energy is that of a structure which the potential relaxed and DFT didn't, since DFT's forces on it were already small.", "The interstitial and the saddle were both started with a spin, and ended with none.", "On the potential's interstitial and saddle, r²SCAN found forces of 0.03 eV/Å (rms), for which the change from relaxing, under 0.02 eV, was only estimated.", "Of 40 candidate hops, the potential has a finished band for 22. The search dropped 10 of the 40 beforehand, for lying over about 5 eV halfway or for sliding to another resting place. With no correction for the cell's size, it has the limiting hop's top at 0.79 eV. The lowest hops that this calculation left to the potential are one from form A to form A, in which 3 atoms move together, by 1.63, 1.32 and 1.32 Å, with its top at 0.34 eV; one from form B to form B, of 1.56 Å along a, at 0.59 eV; one from form A to form B, in which 2 atoms move together, by 1.87 and 0.88 Å, at 0.69 eV. Those with no finished band include one from form D to form D, of 1.62 Å along a, whose roughly relaxed middle lies at 0.95 eV.", "The easiest path, which crosses the crystal along a, or along a like direction in a separate row, takes 0.31 eV, by a calculation that rests partly on structures which only the potential relaxed.", "In the supercell the potential has 0.34 eV for the saddle that limits its own easiest path, and on the same structures, with no atom moved, a second potential, PET-OMat, has 0.27 eV.", "The remaining notes are on the crystal's structure and ground state.", "Learned potentials relaxed some other structures of this formula and put them higher, and DFT didn't calculate them, so one may still be lower."]}, "run_times": {"this_property": ["The learned potential PET-MAD, relaxations and nudged elastic bands for an interstitial's hops, then single points of the smaller cell in PET-OMat (91 atoms, at least 22 paths, minima and saddles relaxed again with 181 atoms): 2.0 h on 16 vCPUs (AMD EPYC).", "The learned potential PET-MAD, finite-difference Hessian to precondition DFT's steps, 7 runs (91 atoms): 57 to 92 s each on 4 vCPUs, summing to 9.0 min.", "r²SCAN single point, 8 runs (91 atoms, 1 k-point, spin-polarised): 39 to 48 s each on 16 vCPUs (AMD EPYC), summing to 5.8 min.", "Together these used 34 vCPU-hours."]}}